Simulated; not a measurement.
{"formula": "Au3In3Sb", "space_group": "R-3", "property": "relaxed structure and formation energy", "method": {"name": "r²SCAN", "program": "dft", "known_error": "On alloys and other crystals with few anions or none in our tests, it missed measured formation enthalpies by 0.05 eV per atom and volumes by 1.5% on average. Its competing phases and elements may have used any of our builds. Put on one zero, their energies agreed within 0.13 meV per atom in nine of ten, but about one magnetic run in fifty ended in another state."}, "notes": ["A learned potential took the relaxation's first steps, and DFT finished it. No distortion of lower symmetry was looked for, except any that an order of spins or orbitals brings, so the crystal may be unstable against one.", "The values with spin–orbit coupling rest on a further run, with no atom moved. All the others leave it out.", "The hull is built from a list of measured and predicted phases of these elements, in the same method. Most of those were relaxed by a learned potential and then loosely by DFT, which in a few left the potential's cell as it was.", "In our tests the cohesive energies of 22 transition metals missed by 0.4 eV per atom on average, and a compound carries its elements' errors in proportion.", "The states at the Fermi level are averaged over about 0.1 eV.", "The formation energy is relative to fcc Au, tetragonal In and rhombohedral Sb.", "Our list of phases has no other structure of this formula, so none was compared."], "values": {"formation_energy_eV_per_atom": -0.115, "energy_above_hull_meV_per_atom": 131, "cohesive_energy_eV_per_atom": 2.97, "band_gap_eV": 0.0, "states_at_fermi_level_per_eV_per_atom": 0.36, "unenhanced_sommerfeld_coefficient_mJ_per_K2_per_mol_of_atoms": 0.85, "density_g_per_cm3": 10.19, "volume_Å3_per_atom": 24.61, "magnetic_order": "none", "formation_energy_with_spin_orbit_eV_per_atom": -0.115, "band_gap_with_spin_orbit_eV": 0.0, "states_at_fermi_level_with_spin_orbit_per_eV_per_atom": 0.36, "dimensions_of_bonding": 3, "is_polar": false, "nearest_neighbours_Å": {"Au–In": 2.77, "Au–Sb": 2.88}, "neighbours": {"Au": "5 In at 2.77 to 3.03 Å and 2 Sb at 2.88 and 3.03 Å", "In": "5 Au at 2.77 to 3.03 Å and 1 Sb at 3.40 Å", "Sb": "6 Au (3 at 2.88 and 3 at 3.03 Å) and 3 In at 3.40 Å"}, "shortest_distances_of_other_pairs_Å": {"Au–Au": 3.4, "In–In": 3.52}, "lowest_mixture_of_other_formulas": [{"formula": "AuIn", "space_group": "Cmcm", "share_of_atoms": 0.762, "formation_energy_eV_per_atom": -0.28, "structure_is_from": "our own calculations"}, {"formula": "AuSb2", "space_group": "Pa-3", "share_of_atoms": 0.143, "formation_energy_eV_per_atom": -0.059, "structure_is_from": "the Materials Project"}, {"formula": "InSb", "space_group": "F-43m", "share_of_atoms": 0.095, "formation_energy_eV_per_atom": -0.249, "structure_is_from": "the Materials Project"}], "energy_above_that_mixture_meV_per_atom": 131}, "structure": {"cell": {"a": 8.364, "c": 17.059}, "sites": [["Au", "18f", 0.0128, 0.3662, 0.4279], ["In", "18f", 0.0124, 0.2896, 0.5989], ["Sb", "6c", 0, 0, 0.1667]], "relaxed_in": "r²SCAN", "before_relaxation": {"source": "a calculated one from the Alexandria database", "space_group": "R-3", "cell": {"a": 8.383, "c": 17.569}, "sites": [["Au", "18f", 0.0134, 0.3723, 0.4275], ["In", "18f", 0.012, 0.2848, 0.5995], ["Sb", "6c", 0, 0, 0.1652]]}}, "notes_on_the_results": {"notes": ["No lower state came from starting with parallel spins."]}, "run_times": {"relaxation_and_ground_state": ["The learned potential PET-MAD, first guess at the structure, which DFT may not use (14 atoms): 14 s on 4 vCPUs (AMD EPYC).", "r²SCAN single point, 2 runs (14 atoms): 18 s (3×3×3 k-mesh, spin-polarised) and 29 s (98 k-points, light settings) on 4 vCPUs (Intel Xeon).", "r²SCAN single point, 3 runs (14 atoms): from 7 s (98 k-points, spin-polarised, light settings) to 22 s (324 k-points) on 16 vCPUs (Intel Xeon), summing to 40 s.", "r²SCAN relaxation (14 atoms, 5×5×5 k-mesh, 6 steps): 27 s on 16 vCPUs (Intel Xeon).", "r²SCAN single point with band energies (14 atoms, 162 k-points, bands at 112 k-points): 29 s on 16 vCPUs (Intel Xeon).", "r²SCAN single point with density of states (14 atoms, 4×4×4 k-mesh, 8×8×8 k-mesh for the density of states): 19 s on 16 vCPUs (Intel Xeon).", "r²SCAN+SOC single point with density of states (14 atoms, 4×4×4 k-mesh, 8×8×8 k-mesh for the density of states): 73 s on 16 vCPUs (Intel Xeon).", "Together these used 54 vCPU-minutes."]}}